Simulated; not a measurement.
{"formula": "Zn(NH3)CO3", "space_group": "Pna2_1", "property": "Seebeck coefficient against doping and temperature", "of": {"carriers": "holes"}, "method": {"name": "Boltzmann equation at a constant relaxation time, on r²SCAN's bands with spin–orbit coupling and without rVV10", "program": "The DFT code and BoltzTraP2 26.3.1", "known_error": "In our only tests with gaps over 1 eV in r²SCAN, on three oxides and TiCoSb, whose gaps reach 2.2 eV, it fell short of all 14 measured coefficients, typically by a third. Our checks add no k-points between the lines that a note describes, so a value can occasionally be off by several times what they show, above all where many bands cross near an edge, as in a supercell."}, "notes": ["Each mass is that of one parabolic band with as many holes and the same conductivity or Seebeck coefficient.", "The values without an axis are for grains of all orientations side by side.", "While one sign of carrier conducts, the coefficient depends on how the relaxation time changes with energy, and not on its length. The second set of values has scattering in proportion to the density of states, which in doped crystals missed measurements by more, nearly always falling short, and sometimes had the wrong sign.", "Doping only moves the Fermi level in the static crystal's bands, which is crude at 10²¹ per cm³. Phonon drag and polarons are left out, and whether the crystal can be so doped or so heated isn't calculated.", "The remaining notes are on the crystal's structure and ground state.", "The gap in r²SCAN+rVV10 is typically 20 to 30% too narrow, by our tests."], "caution": "Some of these results are doubtful; see the notes after them.", "structure": {"cell": {"a": 9.197, "b": 7.544, "c": 5.256}, "sites": [["Zn", "4a", 0.1426, 0.1825, 0], ["C", "4a", 0.122, 0.8616, 0.2578], ["O", "4a", 0.0148, 0.1065, 0.7241], ["O", "4a", 0.1606, 0.7188, 0.3731], ["O", "4a", 0.218, 0.9687, 0.1745], ["N", "4a", 0.0607, 0.3455, 0.2605], ["H", "4a", 0.0446, 0.6304, 0.7112], ["H", "4a", 0.0612, 0.2818, 0.4321], ["H", "4a", 0.11, 0.4654, 0.2861]], "relaxed_in": "r²SCAN+rVV10", "starting_structure": "a calculated one from the Materials Project"}, "values": {"net_doping_per_cm3": [1e+18, 1e+19, 1e+20, 1e+21], "seebeck_coefficient_microvolt_per_K": {"300 K": [694, 496, 303, 143], "600 K": [790, 592, 394, 203], "900 K": [822, 624, 426, 228]}, "seebeck_coefficient_with_scattering_by_density_of_states_microvolt_per_K": {"300 K": [615, 417, 224, 77], "600 K": [738, 540, 344, 170], "900 K": [798, 599, 402, 213]}, "seebeck_coefficient_by_axis_microvolt_per_K": {"a": {"300 K": [664, 465, 270, 91], "600 K": [744, 546, 348, 157], "900 K": [784, 586, 388, 192]}, "b": {"300 K": [704, 507, 314, 155], "600 K": [800, 602, 404, 211], "900 K": [830, 631, 433, 234]}, "c": {"300 K": [705, 508, 316, 161], "600 K": [803, 605, 407, 213], "900 K": [829, 630, 432, 232]}}, "conductivity_over_relaxation_time_1e18_per_ohm_m_s": {"300 K": [0.0059, 0.059, 0.58, 5.0], "600 K": [0.0046, 0.046, 0.46, 4.3], "900 K": [0.004, 0.04, 0.39, 3.8]}, "conductivity_over_relaxation_time_by_axis_1e18_per_ohm_m_s": {"a": {"300 K": [0.0048, 0.048, 0.47, 3.2], "600 K": [0.0027, 0.027, 0.26, 2.1], "900 K": [0.0019, 0.019, 0.19, 1.6]}, "b": {"300 K": [0.0087, 0.086, 0.85, 7.8], "600 K": [0.0074, 0.074, 0.74, 7.1], "900 K": [0.0066, 0.066, 0.66, 6.4]}, "c": {"300 K": [0.0043, 0.043, 0.42, 3.9], "600 K": [0.0038, 0.038, 0.38, 3.7], "900 K": [0.0034, 0.034, 0.34, 3.3]}}, "fermi_level_below_the_valence_band_top_eV": {"300 K": [-0.14, -0.08, -0.02, 0.06], "600 K": [-0.35, -0.23, -0.11, 0.02], "900 K": [-0.58, -0.4, -0.22, -0.03]}, "conductivity_mass_in_electron_masses": {"300 K": [4.7, 4.8, 4.9, 5.6], "600 K": [6.1, 6.1, 6.1, 6.5], "900 K": [7.1, 7.1, 7.2, 7.5]}, "seebeck_mass_in_electron_masses": {"300 K": [4.7, 4.7, 4.8, 5.7], "600 K": [5.0, 5.0, 5.0, 4.9], "900 K": [4.3, 4.3, 4.2, 4.1]}, "highest_power_factor_over_relaxation_time_1e10_W_per_m_K2_s": {"300 K": 10, "600 K": 18, "900 K": 19}, "doping_at_that_power_factor_per_cm3": {"300 K": 1e+21, "600 K": 1e+21, "900 K": 1e+21}, "seebeck_coefficient_at_that_power_factor_microvolt_per_K": {"300 K": 143, "600 K": 203, "900 K": 228}, "gap_of_these_bands_eV": 4.42}, "ground_state": {"method": "r²SCAN+rVV10", "program": "dft", "energy_above_hull_meV_per_atom": 3, "magnetic_order": "none"}, "notes_on_the_results": {"notes": ["The bands have a gap of 4.42 eV, against a gap of 4.42 eV without spin–orbit coupling. Without spin–orbit coupling the ground state has a narrower gap, of 4.32 eV, but these bands' own was kept.", "Within 0.3 eV of their top, the valence bands have maxima at Γ (one valley), at the zone-boundary point k = (0.5, 0, 0) (one valley, 0.09 eV lower) and at the zone-boundary point k = (0, 0.5, 0.5) (one valley, 0.11 eV lower). Here k is in the reciprocal axes of the conventional cell. Valleys with a barrier of under 15 meV between them count as one. Where two bands cross, the interpolation can make the crossing look like a valley.", "The sums count the calculated bands' states within 1.2 eV of the band edges, with BoltzTraP2's limit on the Fermi function's argument (fd._FD_XMAX) set to 60. For the second set, our script finds the mean squared velocity at each energy in bins of 0.005 meV, on up to eight randomly shifted k-meshes.", "BoltzTraP2 interpolated the bands from 309 k-points that symmetry leaves distinct, and misses further points near the edges by about 1 meV. The crystal's lattice planes lie up to 9.2 Å apart, so each k-point near a band edge was put on a line of 12 across the zone, at right angles to those planes. As a check, the sums were repeated with lines of half as many, and with a Fourier series that is smoother from one line to the next, each time with other random shifts. That changes the given tables of Seebeck coefficients and conductivities by 2% or less, with a coefficient's size taken as at least 86 μV/K and at most 500.", "The highest power factor is sought among the dopings of 10¹⁷ to 10²¹ per cm³ that give the coefficient the carriers' own sign, and leave the Fermi level within 0.5 eV of the gap. At 300, 600 and 900 K it is still rising at one of those limits."]}, "run_times": {"this_property": ["r²SCAN single point (36 atoms, 45 k-points): 16 s on 4 vCPUs (AMD EPYC).", "r²SCAN single point (36 atoms, 120 k-points): 16 s on 16 vCPUs (AMD EPYC).", "r²SCAN single point with band energies (36 atoms, 45 k-points, bands at 54 k-points): 19 s on 16 vCPUs (AMD EPYC).", "r²SCAN single point with band energies (36 atoms, 45 k-points, bands at 4 k-points): 25 s on 4 vCPUs (AMD EPYC).", "r²SCAN+SOC single point with band energies, 3 runs (36 atoms, 45 k-points): from 16 s (bands at 25 k-points) to 72 s (bands at 68 k-points) on 16 vCPUs, summing to 2.2 min.", "r²SCAN+SOC single point with band energies (36 atoms, 45 k-points, bands at 212 k-points): 12 min on 16 vCPUs (Intel Xeon).", "BoltzTraP2, band interpolation and Boltzmann transport, 3 runs (36 atoms, 20 bands): from 27 s (309 irreducible k-points) to 30 s (208 irreducible k-points) on 4 vCPUs (AMD EPYC), summing to 84 s.", "BoltzTraP2, band interpolation and search for valleys (36 atoms, 20 bands, 103 irreducible k-points): 2 s on 4 vCPUs (AMD EPYC).", "Together these used 4.1 vCPU-hours."]}}